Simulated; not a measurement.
{"formula": "Ti4Co3Rh", "space_group": "R-3m", "property": "optical response and colour of a metal", "method": {"name": "r²SCAN", "program": "dft", "known_error": "In our tests on 21 metals, its reflectance near 633 nm missed the measured one by 4 percentage points in the median, but by 19 to 28 in copper, TiN and AuAl₂, and in an earlier test by 38 in VN."}, "notes": ["The spectrum is that of independent particles, without local fields or spin–orbit coupling. The free electrons' damping isn't calculated, but taken as 0.1 eV. The transitions between bands are smeared by 0.1 eV, and their lifetimes, which would smooth peaks and dips, are left out.", "A reflectance is a flat surface's at normal incidence, and the colour is that of its mirror reflection in daylight. They and ε are means over polarisations. The film is free-standing and has that mean ε, and the sunlight is AM1.5G. The sphere is far smaller than the wavelength, and a value for a range is a mean over photon energy.", "These are the figures of the magnetic order that is given, and can change much with that order. The plasma energy and colour can be far off if the moments are false.", "The lowest plasmon is taken as the first energy at which ε₁ rises through zero with an ε₂ under 2, or under 5 if that zero is sharp. The strongest peak of energy loss can lie far higher. Over 8 eV ε₁ often grazes zero, so the plasmon can be many eV wide, and another zero could have counted. Its energy hasn't been tested against measurement.", "The remaining notes are on the crystal's structure and ground state.", "r²SCAN puts the magnetic metals Cr, Fe and Co too low in energy beside many of their compounds, so one that has been made can seem unstable, most of all where that element is among its competing phases.", "r²SCAN can give a metal moments that are too large, or that the real one lacks, and can choose the wrong order."], "structure": {"cell": {"a": 4.266, "c": 20.938}, "sites": [["Ti", "6c", 0, 0, 0.1226], ["Ti", "6c", 0, 0, 0.3725], ["Co", "3a", 0, 0, 0], ["Co", "6c", 0, 0, 0.2502], ["Rh", "3b", 0, 0, 0.5]], "relaxed_in": "r²SCAN", "starting_structure": "a calculated one from the Alexandria database"}, "values": {"unscreened_plasma_energy_of_free_electrons_eV": 3.78, "polarisation_of_plasmon_and_onset": "none, as they are those of the mean ε", "lowest_plasmon_eV": 15.19, "interband_onset_eV": null, "reflectance_percent": {"450 nm": 53, "550 nm": 50, "633 nm": 48, "650 nm": 48}, "permittivity_at_633_nm": {"ε1": 12, "ε2": 19}, "interband_ε2": {"0.5 eV": 48, "0.75 eV": 29, "1 eV": 21, "1.25 eV": 17, "1.5 eV": 16, "2 eV": 19, "3 eV": 26, "5 eV": 12}, "colour_CIELAB": {"L*": 76, "a*": 0, "b*": -3, "C*": 4}, "sunlight_absorbed_by_an_opaque_piece_percent": 47, "daylight_through_a_10_nm_film_percent": 20, "width_of_hyperbolic_range_eV": 0.0, "absorption_of_a_small_sphere_in_water_um2_per_um3": {"400 to 700 nm": 8.3, "700 to 1350 nm": 5.8}, "mean_interband_ε2_from_800_to_2500_nm": 24}, "ground_state": {"method": "r²SCAN", "program": "dft", "energy_above_hull_meV_per_atom": 3, "magnetic_order": "ferromagnetic"}, "notes_on_the_results": {"notes": ["The free electrons' plasma energy is 3.78 eV (3.7 across c and 3.9 along c). The mean ε₁ first rises through zero at 1.07 eV, but with an ε₂ of 22 that is too damped to count as a plasmon. The lowest zero that is sharp, or has little loss, is the plasmon at 15.19 eV.", "Up to 8 eV, the mean ε₂ of the transitions between bands has a local peak of 26 at 2.9 eV. It is already over 1 at 0.3 eV, the lowest energy that is looked at, so no onset is given. A clear window, in which it stays under 1 just above the plasmon, is looked for only where the plasmon lies under 5 eV.", "The absorption of a small sphere of it in water has no strong, clear peak between 0.5 and 5 eV, but rises to 44 μm² per μm³ by 5 eV. The sphere's plasmon needs ε₁ near −3.5 and a small ε₂.", "From 1.04 eV to 1.09 eV, ε₁ is negative for one polarisation and positive for another. But to count as hyperbolic it has to be larger in size than ε₂ in both, and no such range is 0.05 eV wide. Within that stretch it comes nearest at 1.06 eV, where ε is −0.75 + 22i across c and 0.68 + 21i along c."]}, "run_times": {"this_property": ["r²SCAN single point with independent-particle optics (8 atoms, 864 k-points, 137 bands, k·p interpolation between the k-points, spin-polarised): 3.6 min on 4 vCPUs (AMD EPYC)."]}}